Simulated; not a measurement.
{"series": "A molecule breaks one of a surface atom's bonds (the proton's relay: none; the surface: β-Si₃N₄(0001) with 6.0 NH₂ and 6.0 NH per nm²; the site: 1; the bond: to *NH (a back bond); the atom's end groups: F; the atom's bonds to the solid: 3; the strain, in %: -2)", "what_changes": "the etchant", "about": "These values are gathered from the members' own records, and the series may have further members that aren't given here. A pair of members is compared in the methods that have both. The methods disagree on it if two put it in opposite orders, each by more than any stated margin, and it's otherwise too close to tell if one is within that margin. Signs are counted likewise. A percentage is null where the mean size is within the margin. Agreement between methods doesn't show that they're right.", "quantities": [{"quantity": "the barrier from the lowest earlier minimum on the surface to the saddle, in eV", "methods_and_checks": ["Plane-wave PAW DFT on slabs in VASP 6.6.1, with no zero-point terms. A learned potential proposed the structures, r²SCAN+rVV10 converged them, and any other method is a single point on those. Where 17 saddles from the same search were set against experiments, mostly for small molecules on silicon and metals, r²SCAN+rVV10's energy from the gas was off by 0.38 eV on average (70% of their mean size), and too low in 16. Against seven measured activation energies of eliminations from silanes, halodisilanes and germanes in the gas, r²SCAN+rVV10 with zero-point terms was off by 0.18 eV on average (8%), and missed our mark on the changes between like reactions (0.28 eV off, or about 100% of their mean size). On those molecules ωB97M-V (7%) and CCSD(T) (5%) met our marks. The highest step of one atom's removal didn't predict the measured activation energies of eight whole etches of Si and SiO₂, and missed our mark. Three of those, all by halogens or their atoms, had a stage for which no path to a stable product was found, and the other five were off by 0.8 eV on average (about 80%). These checks, and any counts of repeated searches, are from calculations in our DFT code, another code. The quickest 26 of 28 steps that were searched afresh in both codes had the same sort of outcome, though in one a search found only a part of the path. Their r²SCAN+rVV10 barriers and other energies differed by a mean 0.018 eV (under 2%), and by at most 0.05 eV but for two reaction energies (0.13 and 0.28 eV), whose searches probably found different products. The other 2 weren't compared. RPBE has no dispersion term, so can put a state that dispersion binds, as it does a large adsorbed molecule, far too high. The methods' agreement is therefore also counted without it. A value “on a cluster” is a hybrid's on the slab, corrected to the named method on a cluster that is cut from it, and so isn't independent of that hybrid's."], "members": [{"member": "HF", "note": "Its own record lists a doubt. The bond may stay as a dative one, so this is an addition across it.", "r²SCAN+rVV10": 1.49, "CCSD(T) on a cluster": 1.69, "HSE06-D3(BJ)": 1.57, "rev-vdW-DF2": 1.47, "RPBE": 1.71, "ωB97M-V on a cluster": 1.57}, {"member": "H₂O", "note": "Its own record lists a doubt. The bond may stay as a dative one, so this is an addition across it.", "r²SCAN+rVV10": 1.75, "CCSD(T) on a cluster": 1.99, "HSE06-D3(BJ)": 1.85, "rev-vdW-DF2": 1.73, "RPBE": 2.24, "ωB97M-V on a cluster": 1.92}], "agreement": {"margin": 0.03, "all methods but CCSD(T) on a cluster and RPBE and ωB97M-V on a cluster": {"on_each_member's_sign": {"agree": 2, "disagree": 0}, "on_each_pair's_order": {"agree": 1, "disagree": 0}}, "all methods": {"on_each_member's_sign": {"agree": 2, "disagree": 0}, "on_each_pair's_order": {"agree": 1, "disagree": 0}}, "HSE06-D3(BJ) against r²SCAN+rVV10": {"on_each_member's_sign": {"agree": 2, "disagree": 0}, "on_each_pair's_order": {"agree": 1, "disagree": 0}, "mean_difference": 0.09, "mean_absolute_difference_as_percent_of_the_mean_size": 5.6, "mean_absolute_difference_in_changes_between_members_as_percent_of_their_mean_size": 7.7}, "rev-vdW-DF2 against r²SCAN+rVV10": {"on_each_member's_sign": {"agree": 2, "disagree": 0}, "on_each_pair's_order": {"agree": 1, "disagree": 0}, "mean_difference": -0.02, "mean_absolute_difference_as_percent_of_the_mean_size": 1.2, "mean_absolute_difference_in_changes_between_members_as_percent_of_their_mean_size": 0.0}, "CCSD(T) on a cluster against r²SCAN+rVV10": {"on_each_member's_sign": {"agree": 2, "disagree": 0}, "on_each_pair's_order": {"agree": 1, "disagree": 0}, "mean_difference": 0.22, "mean_absolute_difference_as_percent_of_the_mean_size": 13.6, "mean_absolute_difference_in_changes_between_members_as_percent_of_their_mean_size": 15.4}, "RPBE against r²SCAN+rVV10": {"on_each_member's_sign": {"agree": 2, "disagree": 0}, "on_each_pair's_order": {"agree": 1, "disagree": 0}, "mean_difference": 0.355, "mean_absolute_difference_as_percent_of_the_mean_size": 21.9, "mean_absolute_difference_in_changes_between_members_as_percent_of_their_mean_size": 103.8}, "ωB97M-V on a cluster against r²SCAN+rVV10": {"on_each_member's_sign": {"agree": 2, "disagree": 0}, "on_each_pair's_order": {"agree": 1, "disagree": 0}, "mean_difference": 0.125, "mean_absolute_difference_as_percent_of_the_mean_size": 7.7, "mean_absolute_difference_in_changes_between_members_as_percent_of_their_mean_size": 34.6}}}, {"quantity": "the largest rise on the whole way from the reactants to the products, any desorption included, in eV", "methods_and_checks": ["Plane-wave PAW DFT on slabs in VASP 6.6.1, with no zero-point terms. A learned potential proposed the structures, r²SCAN+rVV10 converged them, and any other method is a single point on those. Where 17 saddles from the same search were set against experiments, mostly for small molecules on silicon and metals, r²SCAN+rVV10's energy from the gas was off by 0.38 eV on average (70% of their mean size), and too low in 16. Against seven measured activation energies of eliminations from silanes, halodisilanes and germanes in the gas, r²SCAN+rVV10 with zero-point terms was off by 0.18 eV on average (8%), and missed our mark on the changes between like reactions (0.28 eV off, or about 100% of their mean size). On those molecules ωB97M-V (7%) and CCSD(T) (5%) met our marks. The highest step of one atom's removal didn't predict the measured activation energies of eight whole etches of Si and SiO₂, and missed our mark. Three of those, all by halogens or their atoms, had a stage for which no path to a stable product was found, and the other five were off by 0.8 eV on average (about 80%). These checks, and any counts of repeated searches, are from calculations in our DFT code, another code. The quickest 26 of 28 steps that were searched afresh in both codes had the same sort of outcome, though in one a search found only a part of the path. Their r²SCAN+rVV10 barriers and other energies differed by a mean 0.018 eV (under 2%), and by at most 0.05 eV but for two reaction energies (0.13 and 0.28 eV), whose searches probably found different products. The other 2 weren't compared. RPBE has no dispersion term, so can put a state that dispersion binds, as it does a large adsorbed molecule, far too high. The methods' agreement is therefore also counted without it. A value “on a cluster” is a hybrid's on the slab, corrected to the named method on a cluster that is cut from it, and so isn't independent of that hybrid's."], "members": [{"member": "HF", "note": "Its own record lists a doubt. The bond may stay as a dative one, so this is an addition across it.", "r²SCAN+rVV10": 1.49, "CCSD(T) on a cluster": 1.69, "HSE06-D3(BJ)": 1.57, "rev-vdW-DF2": 1.47, "RPBE": 1.71, "ωB97M-V on a cluster": 1.57}, {"member": "H₂O", "note": "Its own record lists a doubt. The bond may stay as a dative one, so this is an addition across it.", "r²SCAN+rVV10": 1.75, "CCSD(T) on a cluster": 1.99, "HSE06-D3(BJ)": 1.85, "rev-vdW-DF2": 1.73, "RPBE": 2.24, "ωB97M-V on a cluster": 1.92}], "agreement": {"margin": 0.03, "all methods but CCSD(T) on a cluster and RPBE and ωB97M-V on a cluster": {"on_each_member's_sign": {"agree": 2, "disagree": 0}, "on_each_pair's_order": {"agree": 1, "disagree": 0}}, "all methods": {"on_each_member's_sign": {"agree": 2, "disagree": 0}, "on_each_pair's_order": {"agree": 1, "disagree": 0}}, "HSE06-D3(BJ) against r²SCAN+rVV10": {"on_each_member's_sign": {"agree": 2, "disagree": 0}, "on_each_pair's_order": {"agree": 1, "disagree": 0}, "mean_difference": 0.09, "mean_absolute_difference_as_percent_of_the_mean_size": 5.6, "mean_absolute_difference_in_changes_between_members_as_percent_of_their_mean_size": 7.7}, "rev-vdW-DF2 against r²SCAN+rVV10": {"on_each_member's_sign": {"agree": 2, "disagree": 0}, "on_each_pair's_order": {"agree": 1, "disagree": 0}, "mean_difference": -0.02, "mean_absolute_difference_as_percent_of_the_mean_size": 1.2, "mean_absolute_difference_in_changes_between_members_as_percent_of_their_mean_size": 0.0}, "CCSD(T) on a cluster against r²SCAN+rVV10": {"on_each_member's_sign": {"agree": 2, "disagree": 0}, "on_each_pair's_order": {"agree": 1, "disagree": 0}, "mean_difference": 0.22, "mean_absolute_difference_as_percent_of_the_mean_size": 13.6, "mean_absolute_difference_in_changes_between_members_as_percent_of_their_mean_size": 15.4}, "RPBE against r²SCAN+rVV10": {"on_each_member's_sign": {"agree": 2, "disagree": 0}, "on_each_pair's_order": {"agree": 1, "disagree": 0}, "mean_difference": 0.355, "mean_absolute_difference_as_percent_of_the_mean_size": 21.9, "mean_absolute_difference_in_changes_between_members_as_percent_of_their_mean_size": 103.8}, "ωB97M-V on a cluster against r²SCAN+rVV10": {"on_each_member's_sign": {"agree": 2, "disagree": 0}, "on_each_pair's_order": {"agree": 1, "disagree": 0}, "mean_difference": 0.125, "mean_absolute_difference_as_percent_of_the_mean_size": 7.7, "mean_absolute_difference_in_changes_between_members_as_percent_of_their_mean_size": 34.6}}}, {"quantity": "the saddle's energy from the gas, in eV", "methods_and_checks": ["Plane-wave PAW DFT on slabs in VASP 6.6.1, with no zero-point terms. A learned potential proposed the structures, r²SCAN+rVV10 converged them, and any other method is a single point on those. Where 17 saddles from the same search were set against experiments, mostly for small molecules on silicon and metals, r²SCAN+rVV10's energy from the gas was off by 0.38 eV on average (70% of their mean size), and too low in 16. Against seven measured activation energies of eliminations from silanes, halodisilanes and germanes in the gas, r²SCAN+rVV10 with zero-point terms was off by 0.18 eV on average (8%), and missed our mark on the changes between like reactions (0.28 eV off, or about 100% of their mean size). On those molecules ωB97M-V (7%) and CCSD(T) (5%) met our marks. The highest step of one atom's removal didn't predict the measured activation energies of eight whole etches of Si and SiO₂, and missed our mark. Three of those, all by halogens or their atoms, had a stage for which no path to a stable product was found, and the other five were off by 0.8 eV on average (about 80%). These checks, and any counts of repeated searches, are from calculations in our DFT code, another code. The quickest 26 of 28 steps that were searched afresh in both codes had the same sort of outcome, though in one a search found only a part of the path. Their r²SCAN+rVV10 barriers and other energies differed by a mean 0.018 eV (under 2%), and by at most 0.05 eV but for two reaction energies (0.13 and 0.28 eV), whose searches probably found different products. The other 2 weren't compared. RPBE has no dispersion term, so can put a state that dispersion binds, as it does a large adsorbed molecule, far too high. The methods' agreement is therefore also counted without it. A value “on a cluster” is a hybrid's on the slab, corrected to the named method on a cluster that is cut from it, and so isn't independent of that hybrid's."], "members": [{"member": "HF", "note": "Its own record lists a doubt. The bond may stay as a dative one, so this is an addition across it.", "r²SCAN+rVV10": 0.66, "CCSD(T) on a cluster": 0.98, "HSE06-D3(BJ)": 0.86, "rev-vdW-DF2": 0.72, "RPBE": 1.33, "ωB97M-V on a cluster": 0.84}, {"member": "H₂O", "note": "Its own record lists a doubt. The bond may stay as a dative one, so this is an addition across it.", "r²SCAN+rVV10": 1.3, "CCSD(T) on a cluster": 1.58, "HSE06-D3(BJ)": 1.43, "rev-vdW-DF2": 1.3, "RPBE": 2.09, "ωB97M-V on a cluster": 1.5}], "agreement": {"margin": 0.03, "all methods but CCSD(T) on a cluster and RPBE and ωB97M-V on a cluster": {"on_each_member's_sign": {"agree": 2, "disagree": 0}, "on_each_pair's_order": {"agree": 1, "disagree": 0}}, "all methods": {"on_each_member's_sign": {"agree": 2, "disagree": 0}, "on_each_pair's_order": {"agree": 1, "disagree": 0}}, "HSE06-D3(BJ) against r²SCAN+rVV10": {"on_each_member's_sign": {"agree": 2, "disagree": 0}, "on_each_pair's_order": {"agree": 1, "disagree": 0}, "mean_difference": 0.165, "mean_absolute_difference_as_percent_of_the_mean_size": 16.8, "mean_absolute_difference_in_changes_between_members_as_percent_of_their_mean_size": 10.9}, "rev-vdW-DF2 against r²SCAN+rVV10": {"on_each_member's_sign": {"agree": 2, "disagree": 0}, "on_each_pair's_order": {"agree": 1, "disagree": 0}, "mean_difference": 0.03, "mean_absolute_difference_as_percent_of_the_mean_size": 3.1, "mean_absolute_difference_in_changes_between_members_as_percent_of_their_mean_size": 9.4}, "CCSD(T) on a cluster against r²SCAN+rVV10": {"on_each_member's_sign": {"agree": 2, "disagree": 0}, "on_each_pair's_order": {"agree": 1, "disagree": 0}, "mean_difference": 0.3, "mean_absolute_difference_as_percent_of_the_mean_size": 30.6, "mean_absolute_difference_in_changes_between_members_as_percent_of_their_mean_size": 6.2}, "RPBE against r²SCAN+rVV10": {"on_each_member's_sign": {"agree": 2, "disagree": 0}, "on_each_pair's_order": {"agree": 1, "disagree": 0}, "mean_difference": 0.73, "mean_absolute_difference_as_percent_of_the_mean_size": 74.5, "mean_absolute_difference_in_changes_between_members_as_percent_of_their_mean_size": 18.7}, "ωB97M-V on a cluster against r²SCAN+rVV10": {"on_each_member's_sign": {"agree": 2, "disagree": 0}, "on_each_pair's_order": {"agree": 1, "disagree": 0}, "mean_difference": 0.19, "mean_absolute_difference_as_percent_of_the_mean_size": 19.4, "mean_absolute_difference_in_changes_between_members_as_percent_of_their_mean_size": 3.1}}}, {"quantity": "the adsorption energy, in eV", "methods_and_checks": ["Plane-wave PAW DFT on slabs in VASP 6.6.1, with no zero-point terms. A learned potential proposed the structures, r²SCAN+rVV10 converged them, and any other method is a single point on those. Where 17 saddles from the same search were set against experiments, mostly for small molecules on silicon and metals, r²SCAN+rVV10's energy from the gas was off by 0.38 eV on average (70% of their mean size), and too low in 16. Against seven measured activation energies of eliminations from silanes, halodisilanes and germanes in the gas, r²SCAN+rVV10 with zero-point terms was off by 0.18 eV on average (8%), and missed our mark on the changes between like reactions (0.28 eV off, or about 100% of their mean size). On those molecules ωB97M-V (7%) and CCSD(T) (5%) met our marks. The highest step of one atom's removal didn't predict the measured activation energies of eight whole etches of Si and SiO₂, and missed our mark. Three of those, all by halogens or their atoms, had a stage for which no path to a stable product was found, and the other five were off by 0.8 eV on average (about 80%). These checks, and any counts of repeated searches, are from calculations in our DFT code, another code. The quickest 26 of 28 steps that were searched afresh in both codes had the same sort of outcome, though in one a search found only a part of the path. Their r²SCAN+rVV10 barriers and other energies differed by a mean 0.018 eV (under 2%), and by at most 0.05 eV but for two reaction energies (0.13 and 0.28 eV), whose searches probably found different products. The other 2 weren't compared. RPBE has no dispersion term, so can put a state that dispersion binds, as it does a large adsorbed molecule, far too high. The methods' agreement is therefore also counted without it. A value “on a cluster” is a hybrid's on the slab, corrected to the named method on a cluster that is cut from it, and so isn't independent of that hybrid's."], "members": [{"member": "HF", "note": "Its own record lists a doubt. The bond may stay as a dative one, so this is an addition across it.", "r²SCAN+rVV10": -0.83, "CCSD(T) on a cluster": -0.71, "HSE06-D3(BJ)": -0.71, "rev-vdW-DF2": -0.75, "RPBE": -0.38, "ωB97M-V on a cluster": -0.73}, {"member": "H₂O", "note": "Its own record lists a doubt. The bond may stay as a dative one, so this is an addition across it.", "r²SCAN+rVV10": -0.46, "CCSD(T) on a cluster": -0.41, "HSE06-D3(BJ)": -0.42, "rev-vdW-DF2": -0.42, "RPBE": -0.15, "ωB97M-V on a cluster": -0.42}], "agreement": {"margin": 0.03, "all methods but CCSD(T) on a cluster and RPBE and ωB97M-V on a cluster": {"on_each_member's_sign": {"agree": 2, "disagree": 0}, "on_each_pair's_order": {"agree": 1, "disagree": 0}}, "all methods": {"on_each_member's_sign": {"agree": 2, "disagree": 0}, "on_each_pair's_order": {"agree": 1, "disagree": 0}}, "HSE06-D3(BJ) against r²SCAN+rVV10": {"on_each_member's_sign": {"agree": 2, "disagree": 0}, "on_each_pair's_order": {"agree": 1, "disagree": 0}, "mean_difference": 0.08, "mean_absolute_difference_as_percent_of_the_mean_size": 12.4, "mean_absolute_difference_in_changes_between_members_as_percent_of_their_mean_size": 21.6}, "rev-vdW-DF2 against r²SCAN+rVV10": {"on_each_member's_sign": {"agree": 2, "disagree": 0}, "on_each_pair's_order": {"agree": 1, "disagree": 0}, "mean_difference": 0.06, "mean_absolute_difference_as_percent_of_the_mean_size": 9.3, "mean_absolute_difference_in_changes_between_members_as_percent_of_their_mean_size": 10.8}, "CCSD(T) on a cluster against r²SCAN+rVV10": {"on_each_member's_sign": {"agree": 2, "disagree": 0}, "on_each_pair's_order": {"agree": 1, "disagree": 0}, "mean_difference": 0.085, "mean_absolute_difference_as_percent_of_the_mean_size": 13.2, "mean_absolute_difference_in_changes_between_members_as_percent_of_their_mean_size": 18.9}, "RPBE against r²SCAN+rVV10": {"on_each_member's_sign": {"agree": 2, "disagree": 0}, "on_each_pair's_order": {"agree": 1, "disagree": 0}, "mean_difference": 0.38, "mean_absolute_difference_as_percent_of_the_mean_size": 58.9, "mean_absolute_difference_in_changes_between_members_as_percent_of_their_mean_size": 37.8}, "ωB97M-V on a cluster against r²SCAN+rVV10": {"on_each_member's_sign": {"agree": 2, "disagree": 0}, "on_each_pair's_order": {"agree": 1, "disagree": 0}, "mean_difference": 0.07, "mean_absolute_difference_as_percent_of_the_mean_size": 10.9, "mean_absolute_difference_in_changes_between_members_as_percent_of_their_mean_size": 16.2}}}, {"quantity": "the reaction energy, in eV", "methods_and_checks": ["Plane-wave PAW DFT on slabs in VASP 6.6.1, with no zero-point terms. A learned potential proposed the structures, r²SCAN+rVV10 converged them, and any other method is a single point on those. Where 17 saddles from the same search were set against experiments, mostly for small molecules on silicon and metals, r²SCAN+rVV10's energy from the gas was off by 0.38 eV on average (70% of their mean size), and too low in 16. Against seven measured activation energies of eliminations from silanes, halodisilanes and germanes in the gas, r²SCAN+rVV10 with zero-point terms was off by 0.18 eV on average (8%), and missed our mark on the changes between like reactions (0.28 eV off, or about 100% of their mean size). On those molecules ωB97M-V (7%) and CCSD(T) (5%) met our marks. The highest step of one atom's removal didn't predict the measured activation energies of eight whole etches of Si and SiO₂, and missed our mark. Three of those, all by halogens or their atoms, had a stage for which no path to a stable product was found, and the other five were off by 0.8 eV on average (about 80%). These checks, and any counts of repeated searches, are from calculations in our DFT code, another code. The quickest 26 of 28 steps that were searched afresh in both codes had the same sort of outcome, though in one a search found only a part of the path. Their r²SCAN+rVV10 barriers and other energies differed by a mean 0.018 eV (under 2%), and by at most 0.05 eV but for two reaction energies (0.13 and 0.28 eV), whose searches probably found different products. The other 2 weren't compared. RPBE has no dispersion term, so can put a state that dispersion binds, as it does a large adsorbed molecule, far too high. The methods' agreement is therefore also counted without it. A value “on a cluster” is a hybrid's on the slab, corrected to the named method on a cluster that is cut from it, and so isn't independent of that hybrid's."], "members": [{"member": "HF", "note": "Its own record lists a doubt. The bond may stay as a dative one, so this is an addition across it.", "r²SCAN+rVV10": 0.14, "CCSD(T) on a cluster": 0.32, "HSE06-D3(BJ)": 0.29, "rev-vdW-DF2": 0.22, "RPBE": 0.75, "ωB97M-V on a cluster": 0.26}, {"member": "H₂O", "note": "Its own record lists a doubt. The bond may stay as a dative one, so this is an addition across it.", "r²SCAN+rVV10": 0.59, "CCSD(T) on a cluster": 0.74, "HSE06-D3(BJ)": 0.72, "rev-vdW-DF2": 0.64, "RPBE": 1.31, "ωB97M-V on a cluster": 0.7}], "agreement": {"margin": 0.03, "all methods but CCSD(T) on a cluster and RPBE and ωB97M-V on a cluster": {"on_each_member's_sign": {"agree": 2, "disagree": 0}, "on_each_pair's_order": {"agree": 1, "disagree": 0}}, "all methods": {"on_each_member's_sign": {"agree": 2, "disagree": 0}, "on_each_pair's_order": {"agree": 1, "disagree": 0}}, "HSE06-D3(BJ) against r²SCAN+rVV10": {"on_each_member's_sign": {"agree": 2, "disagree": 0}, "on_each_pair's_order": {"agree": 1, "disagree": 0}, "mean_difference": 0.14, "mean_absolute_difference_as_percent_of_the_mean_size": 38.4, "mean_absolute_difference_in_changes_between_members_as_percent_of_their_mean_size": 4.4}, "rev-vdW-DF2 against r²SCAN+rVV10": {"on_each_member's_sign": {"agree": 2, "disagree": 0}, "on_each_pair's_order": {"agree": 1, "disagree": 0}, "mean_difference": 0.065, "mean_absolute_difference_as_percent_of_the_mean_size": 17.8, "mean_absolute_difference_in_changes_between_members_as_percent_of_their_mean_size": 6.7}, "CCSD(T) on a cluster against r²SCAN+rVV10": {"on_each_member's_sign": {"agree": 2, "disagree": 0}, "on_each_pair's_order": {"agree": 1, "disagree": 0}, "mean_difference": 0.165, "mean_absolute_difference_as_percent_of_the_mean_size": 45.2, "mean_absolute_difference_in_changes_between_members_as_percent_of_their_mean_size": 6.7}, "RPBE against r²SCAN+rVV10": {"on_each_member's_sign": {"agree": 2, "disagree": 0}, "on_each_pair's_order": {"agree": 1, "disagree": 0}, "mean_difference": 0.665, "mean_absolute_difference_as_percent_of_the_mean_size": 182.2, "mean_absolute_difference_in_changes_between_members_as_percent_of_their_mean_size": 24.4}, "ωB97M-V on a cluster against r²SCAN+rVV10": {"on_each_member's_sign": {"agree": 2, "disagree": 0}, "on_each_pair's_order": {"agree": 1, "disagree": 0}, "mean_difference": 0.115, "mean_absolute_difference_as_percent_of_the_mean_size": 31.5, "mean_absolute_difference_in_changes_between_members_as_percent_of_their_mean_size": 2.2}}}]}